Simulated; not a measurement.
{"formula": "Pt5SnP", "space_group": "P4/mmm", "property": "electron–phonon coupling and superconductivity", "method": {"name": "An attempt at harmonic phonons and their coupling to the electrons by linear response in r²SCAN, without spin–orbit coupling", "program": "dft", "known_error": "In our tests, several metals that have been made had an imaginary phonon in PBEsol, and of the 48 that didn't, three had one in r²SCAN."}, "structure": {"cell": {"a": 3.956, "c": 7.11}, "sites": [["Pt", "1a", 0, 0, 0], ["Pt", "4i", 0, 0.5, 0.2997], ["Sn", "1c", 0.5, 0.5, 0], ["P", "1b", 0, 0, 0.5]], "relaxed_in": "r²SCAN", "starting_structure": "a calculated one from the Materials Project"}, "values": {"electron_phonon_coupling_lambda": null, "superconducting_temperature_K": null}, "ground_state": {"method": "r²SCAN", "program": "dft", "energy_above_hull_meV_per_atom": 19, "magnetic_order": "none"}, "notes_on_the_results": {"notes": ["No value is given. In r²SCAN it has an imaginary harmonic phonon, of 1.8i meV at q = (0.33, 0.33, 0.5) in the reciprocal axes of the cell that is given, which is small enough to be an error of the meshes or the functional. In that phonon, Pt has 87% of the atoms' mean square displacement and Sn 13%. That displacement is 80% in the plane of a and b and 20% along c. Of the mean square motion between Pt and its nearest neighbours (Pt, Sn and P), 12% is along the bonds and the rest across them. There were 2 runs, in which the phonons' mesh, the k-points and the Fermi surface's mesh stood for supercells of the following widths. At 12, 36 and 95 Å, a calculated phonon was imaginary, at 1.8i meV. At 12, 47 and 95 Å, the same happened. Spin–orbit coupling is left out, which may matter with Pt."]}, "run_times": {"this_property": ["r²SCAN single point, 2 runs (7 atoms): 5 s (96 k-points) and 12 s (810 k-points) on 4 vCPUs (AMD EPYC).", "r²SCAN relaxation (7 atoms, 384 k-points, 4 steps): 12 s on 4 vCPUs (AMD EPYC).", "r²SCAN DFPT electron–phonon coupling with its ground state, Boltzmann resistivity and Eliashberg equations, completed despite an imaginary phonon, 2 runs (7 atoms, 18-point q-mesh, 9,216-point fine k- and q-mesh): 7.4 min (486 k-points) and 9.9 min (1,152 k-points) on 60 vCPUs (Intel Xeon).", "Together these used 17 vCPU-hours."]}}